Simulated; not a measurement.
{"formula": "Sr2CuZn6Al", "space_group": "R-3m", "property": "orbital make-up of the electronic states", "method": {"name": "r²SCAN, with Löwdin's projections of the states", "program": "our DFT code", "known_error": "In our tests on 61 crystals, our DFT code and VASP agreed within 0.05 eV on a centre and 1 point on a share nine times in ten, but another choice of orbitals often changes a share by 10 to 60% of itself, and typically moves a centre by 0.1 eV, or by 0.3 for an early metal's d and 0.7 for a metal's p."}, "notes": ["Our DFT code projects the states on free atoms' orbitals, made orthogonal by Löwdin's method, and our own script averages over energy, so counts and shares are approximate.", "A shell's centre is the mean energy of the middle 80% of its filled states, over all its element's atoms, and its marks are the means around their 10% and 90% points. Its count includes its share of the bonds, so a formally empty shell has one too.", "In our tests against measurement (in arXiv:1505.05245 and arXiv:2007.11150), r²SCAN put the d states of Zn and Cd 1.6 to 3.2 eV too high.", "Energies are from the Fermi level, and states are counted down to −12 eV, or −17 for Zn 3d and Al 3p. A shell may have gaps between its marks, so its centre is a mean and needn't be a level. Weight in a distant band can pull a mark far out, and the centre too.", "Densities of states are of both spins, and are converged to about 5%, except beside narrow peaks and in dips. Those at the Fermi level are averaged over about 0.1 eV, so beside a steep edge they take in its tail.", "The empty d shell of Sr is projected on for the shares, and not for the counts.", "The d shell of Sr is wide enough to take in part of the neighbours' states, so its weight at the Fermi level can be too high."], "caution": "Some of these results are doubtful; see the notes after them.", "structure": {"cell": {"a": 6.48, "c": 16.946}, "sites": [["Sr", "6c", 0, 0, 0.2017], ["Cu", "3a", 0, 0, 0], ["Zn", "18h", 0.1336, 0.8664, 0.6241], ["Al", "3b", 0, 0, 0.5]], "relaxed_in": "r²SCAN", "starting_structure": "a calculated one from the Alexandria database"}, "values": {"filled_shells": {"Cu 3d": {"electrons_per_atom": 9.8, "centre_eV": -3.54, "lower_mark_eV": -4.3, "upper_mark_eV": -3.0}, "Zn 3d": {"electrons_per_atom": 10.0, "centre_eV": -7.54, "lower_mark_eV": -8.0, "upper_mark_eV": -7.1}, "Al 3p": {"electrons_per_atom": 3.6, "centre_eV": -2.63, "lower_mark_eV": -6.6, "upper_mark_eV": -0.5}}, "states_at_the_fermi_level_per_eV_per_atom": 0.47, "mean_states_per_eV_per_atom_in_ranges_from_the_fermi_level": {"−1.5 to 0 eV": 0.37, "−0.3 to 0 eV": 0.4, "0 to 0.3 eV": 0.44, "0 to 1.5 eV": 0.3}, "shares_at_the_fermi_level_percent": {"Sr 4d": 35, "Al 3p": 12, "Cu 3d": 2, "Zn 3d": 1, "the rest": 50}, "states_at_the_fermi_level_per_eV_per_atom_of_its_element": {"Sr 4d": 0.82, "Cu 3d": 0.077, "Zn 3d": 0.01, "Al 3p": 0.54}}, "ground_state": {"method": "r²SCAN", "program": "our DFT code", "energy_above_hull_meV_per_atom": 78, "magnetic_order": "none"}, "notes_on_the_results": {"notes": ["Within 1.5 eV of the Fermi level the density of states, per eV and atom and averaged over about 0.1 eV, is highest (0.57) at −0.50 eV. It stays above half of that from −1.28 to +0.53 eV. Within 1.5 eV of the Fermi level it is lowest (0.19) at +0.80 eV.", "The rest of the states lies in shells that aren't named, such as most elements' outer s, or in no orbital, as between the atoms. At the Fermi level it is so large that the named shells are a poor description. Most metals' empty p shells aren't projected on, so their neighbours' counts and shares take in part of that weight."]}, "run_times": {"this_property": ["Our DFT code, r²SCAN single point with density of states, 2 runs (10 atoms, 7×7×7 k-mesh, 13×13×13 k-mesh for the density of states): 13 to 27 s each on 16 vCPUs.", "Of these, the runs added for the analysis of the shells (methods run: r²SCAN) used 3.5 vCPU-minutes.", "Of these, the runs added for the analysis of the Fermi level (methods run: r²SCAN) used 7.2 vCPU-minutes.", "A calculation may also rest on runs that weren't added for it."]}}